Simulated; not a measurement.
{"formula": "ZrPd2Au2", "space_group": "C2/m", "property": "Mössbauer parameters", "of": {"nucleus": "197Au"}, "method": {"name": "r²SCAN", "program": "dft", "known_error": "Those of linear gold(I) were 11 to 38% too small, and those of square-planar gold(III) up to 1.9 mm/s off, most of all where the measured one is near zero."}, "notes": ["Spin–orbit coupling is left out, which can move the gradients at and beside Au. In our tests it moved some heavy elements' by next to nothing, and Bi's in Bi₂Se₃ by over half.", "Where the asymmetry is near 1, the signs and Vzz's axis say little.", "The line was fitted to shifts from −1.47 to +2.45 mm/s, so one outside that range may be further off."], "values": {"sites": {"Au1": {"isomer_shift_mm_per_s": null, "quadrupole_splitting_mm_per_s": 0.78, "Vzz_1e21_V_per_m2": 6.59, "asymmetry": 0.86, "Vzz_axis": "at 87° to its shortest bond (to Pd)"}, "Au2": {"isomer_shift_mm_per_s": null, "quadrupole_splitting_mm_per_s": 0.9, "Vzz_1e21_V_per_m2": 7.61, "asymmetry": 0.85, "Vzz_axis": "at 47° to its shortest bond (to Pd)"}}}, "structure": {"cell": {"a": 9.246, "b": 3.977, "c": 9.214, "beta": 90.56}, "sites": [["Zr", "4i", 0.2456, 0, 0.2442], ["Pd", "4i", 0.3492, 0, 0.9478], ["Pd", "4i", 0.4498, 0, 0.653], ["Au", "4i", 0.052, 0, 0.8523], ["Au", "4i", 0.1489, 0, 0.5486]], "relaxed_in": "r²SCAN", "starting_structure": "a calculated one from the Open Quantum Materials Database"}, "ground_state": {"method": "r²SCAN", "program": "dft", "energy_above_hull_meV_per_atom": 0, "magnetic_order": "none"}, "notes_on_the_results": {"notes": ["The parameters are for atoms at rest. Velocities are for the γ ray of 77.3 keV. The splitting has the sign of eQVzz, for the ground level's tabulated quadrupole moment Q of +547 mb (Stone, IAEA, INDC(NDS)-0833, 2021). A site's number counts its element's sites in the structure's order.", "At Au1 the isomer shift comes out as +3.02 mm/s.", "At Au2 the isomer shift comes out as +2.62 mm/s.", "By Löwdin's projections in the DFT code, Au1's d orbitals hold 9.62 electrons, and dxy + dx²−y² − (dxz + dyz)/2 − dz² is +0.03, with z along the axis of Vzz; Au2's d orbitals hold 9.65 electrons, and dxy + dx²−y² − (dxz + dyz)/2 − dz² is +0.03, with z along the axis of Vzz. These counts move charge from anions to cations, so they compare only between sites with like neighbours, and to about 0.03 electron. A positive imbalance makes Vzz more positive, but uneven p orbitals, which aren't counted, often outweigh it.", "The isomer shift is against a source in Pt, from the density at the nucleus by a straight line that is fitted to the measured shifts of 12 sites. It misses those by nearly a fifth of their range, so the shift isn't given as a value."]}, "run_times": {"this_property": ["r²SCAN single point with electric field gradients (10 atoms, 2,430 k-points): 48 s on 16 vCPUs (Intel Xeon).", "r²SCAN single point with electric field gradients on a coarser k-mesh as a check (10 atoms, 1,176 k-points): 26 s on 16 vCPUs (Intel Xeon).", "r²SCAN single point (10 atoms, 588 k-points): 21 s on 16 vCPUs (AMD EPYC).", "Together these used 25 vCPU-minutes."]}}